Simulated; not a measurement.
{"material": "amorphous Zr₀.₆Ba₀.₄O₁.₁₆N₀.₂₉ on GaN", "family": "amorphous insulators on GaN and silicon carbide", "design": {"channel": "GaN", "host": "Zr", "guest": "Ba", "share": 0.4, "nitrogen": 0.2}, "what": "one periodic stack of amorphous Zr₀.₆Ba₀.₄O₁.₁₆N₀.₂₉ and GaN(0001), with two interfaces", "formula": "Ba17Ga120Zr25H18N134O55", "method": "Quenched from the melt with the learned potential PET-MAD, and partly relaxed in r²SCAN with the channel's inner planes held. The barriers use this stack's line-up, HSE06 edges for the channel, and dielectric-dependent PBE0 edges for the vibrating glass. The channel is two mirrored halves, whose backs are capped with hydrogen and face each other across a gap.", "check_against_measurements": {"summary": "Barriers for holes were compared with 18 photoemission values from three groups, mostly of simple oxides on GaN. A change of insulator within one group's values was 0.63 eV off, against 1.03 eV for predicting no change, but among the metal oxides alone it was hardly better than predicting no change. Barriers for electrons failed the same check (1.6 eV off, no better than no change), and oxynitrides, the interface's own dipole and the other properties are unchecked.", "properties": {"barrier for holes": {"bar": "missed, with an error in a change of 0.63 eV, where 0.5 was allowed and predicting no change gives 1.03", "least_change_taken_as_resolved": "0.65 eV"}}, "failed": {"barrier for electrons": "an error in a change of 1.63 eV, against a bar of 0.50 and 1.60 for predicting no change"}}, "known_limit": "Against 12 measured cases on GaN and SiC, ten of this method's conduction edges were within about 0.8 eV, as often high as low. MgO's was about 3 eV too low, and that of an oxide of Al and Ti 1.5 eV too high. So a change in the barrier for electrons between insulators was no better than predicting none.", "caveats": ["By our own rule, a cell is partly crystallised if its cations' strongest Bragg peak is over half a perfect crystal's. Glassy ones have 0.15 to 0.4 of it, and some lie between.", "The hybrid's gaps of these glasses can miss those of real films by about 2 eV either way. Silica's is 9.9 eV against a measured 8.9 (Afanas'ev and Stesmans, 2000), and MgO's barriers on GaN are 2.3 eV for holes and 0.1 for electrons, against a measured 1.2 and 2.8 (Supardan and colleagues, 2019)."], "against_photoemission": "This very pair wasn't compared. In the check's ZrO₂ on GaN, the insulator's conduction edge over the channel's valence edge is 0.32 eV below one group's measured value, and the barrier for holes is 0.75 eV above one group's measured value. Nitrogen moves the valence edge, and this design may miss by another amount.", "quench_ps": 13.8, "partly_crystallised": false, "strongest_bragg_peak_of_the_cations": 0.273, "barriers_ev": {"electrons": 1.477, "holes": -0.402}, "r2scan_gap_at_one_k_point_ev": 0.893, "largest_force_left_ev_angstrom": 0.116, "structure_from_learned_potential": {"lattice_angstrom": [[9.567, 5.524, 0.0], [-9.567, 5.524, 0.0], [0.0, 0.0, 49.56]], "sites_fractional": [["Ga", 0.0028, 0.4959, 0.5685], ["Ga", 0.1651, 0.8306, 0.5588], ["Ga", 0.0001, 0.0026, 0.5665], ["Ga", 0.1615, 0.3297, 0.5672], ["Ga", 0.3427, 0.6724, 0.5639], ["Ga", 0.328, 0.1618, 0.5681], ["Ga", 0.4916, 0.4945, 0.5671], ["Ga", 0.669, 0.8281, 0.5657], ["Ga", 0.4981, 0.9989, 0.5668], ["Ga", 0.6666, 0.3328, 0.5591], ["Ga", 0.8376, 0.6677, 0.5688], ["Ga", 0.8305, 0.1631, 0.5675], ["N", 0.168, 0.6649, 0.5526], ["N", 0.3327, 0.9995, 0.5534], ["N", 0.1673, 0.1661, 0.5531], ["N", 0.3304, 0.4981, 0.5525], ["N", 0.5074, 0.8392, 0.5521], ["N", 0.4962, 0.3284, 0.5537], ["N", 0.6662, 0.6582, 0.5546], ["N", 0.8327, 0.9985, 0.5531], ["N", 0.6644, 0.1647, 0.5529], ["N", 0.8366, 0.5008, 0.5543], ["N", 0.9985, 0.8328, 0.5531], ["N", 0.9945, 0.3287, 0.5534], ["Ga", 0.1667, 0.6644, 0.5129], ["Ga", 0.3353, 0.0022, 0.5132], ["Ga", 0.1666, 0.167, 0.5141], ["Ga", 0.3325, 0.4988, 0.5136], ["Ga", 0.5015, 0.8343, 0.5133], ["Ga", 0.4976, 0.3329, 0.5134], ["Ga", 0.6664, 0.6652, 0.5145], ["Ga", 0.8332, 0.0002, 0.5139], ["Ga", 0.6671, 0.1647, 0.5131], ["Ga", 0.8362, 0.5024, 0.5137], ["Ga", 0.9978, 0.8337, 0.5131], ["Ga", 0.9994, 0.3323, 0.5143], ["N", 0.0, 0.5, 0.5008], ["N", 0.1667, 0.8333, 0.5008], ["N", 0.0, 0.0, 0.5008], ["N", 0.1667, 0.3333, 0.5008], ["N", 0.3333, 0.6667, 0.5008], ["N", 0.3333, 0.1667, 0.5008], ["N", 0.5, 0.5, 0.5008], ["N", 0.6667, 0.8333, 0.5008], ["N", 0.5, 0.0, 0.5008], ["N", 0.6667, 0.3333, 0.5008], ["N", 0.8333, 0.6667, 0.5008], ["N", 0.8333, 0.1667, 0.5008], ["Ga", 0.0, 0.5, 0.4613], ["Ga", 0.1667, 0.8333, 0.4613], ["Ga", 0.0, 0.0, 0.4613], ["Ga", 0.1667, 0.3333, 0.4613], ["Ga", 0.3333, 0.6667, 0.4613], ["Ga", 0.3333, 0.1667, 0.4613], ["Ga", 0.5, 0.5, 0.4613], ["Ga", 0.6667, 0.8333, 0.4613], ["Ga", 0.5, 0.0, 0.4613], ["Ga", 0.6667, 0.3333, 0.4613], ["Ga", 0.8333, 0.6667, 0.4613], ["Ga", 0.8333, 0.1667, 0.4613], ["N", 0.1667, 0.6667, 0.4484], ["N", 0.3333, 1.0, 0.4484], ["N", 0.1667, 0.1667, 0.4484], ["N", 0.3333, 0.5, 0.4484], ["N", 0.5, 0.8333, 0.4484], ["N", 0.5, 0.3333, 0.4484], ["N", 0.6667, 0.6667, 0.4484], ["N", 0.8333, 1.0, 0.4484], ["N", 0.6667, 0.1667, 0.4484], ["N", 0.8333, 0.5, 0.4484], ["N", 0.0, 0.8333, 0.4484], ["N", 1.0, 0.3333, 0.4484], ["Ga", 0.1667, 0.6667, 0.4089], ["Ga", 0.3333, 1.0, 0.4089], ["Ga", 0.1667, 0.1667, 0.4089], ["Ga", 0.3333, 0.5, 0.4089], ["Ga", 0.5, 0.8333, 0.4089], ["Ga", 0.5, 0.3333, 0.4089], ["Ga", 0.6667, 0.6667, 0.4089], ["Ga", 0.8333, 1.0, 0.4089], ["Ga", 0.6667, 0.1667, 0.4089], ["Ga", 0.8333, 0.5, 0.4089], ["Ga", 0.0, 0.8333, 0.4089], ["Ga", 1.0, 0.3333, 0.4089], ["N", 0.0, 0.5, 0.396], ["N", 0.1667, 0.8333, 0.396], ["N", 0.0, 0.0, 0.396], ["N", 0.1667, 0.3333, 0.396], ["N", 0.3333, 0.6667, 0.396], ["N", 0.3333, 0.1667, 0.396], ["N", 0.5, 0.5, 0.396], ["N", 0.6667, 0.8333, 0.396], ["N", 0.5, 0.0, 0.396], ["N", 0.6667, 0.3333, 0.396], ["N", 0.8333, 0.6667, 0.396], ["N", 0.8333, 0.1667, 0.396], ["Ga", 0.0, 0.5, 0.3565], ["Ga", 0.1667, 0.8333, 0.3565], ["Ga", 0.0, 0.0, 0.3565], ["Ga", 0.1667, 0.3333, 0.3565], ["Ga", 0.3333, 0.6667, 0.3565], ["Ga", 0.3333, 0.1667, 0.3565], ["Ga", 0.5, 0.5, 0.3565], ["Ga", 0.6667, 0.8333, 0.3565], ["Ga", 0.5, 0.0, 0.3565], ["Ga", 0.6667, 0.3333, 0.3565], ["Ga", 0.8333, 0.6667, 0.3565], ["Ga", 0.8333, 0.1667, 0.3565], ["N", 0.1667, 0.6667, 0.3436], ["N", 0.3333, 1.0, 0.3436], ["N", 0.1667, 0.1667, 0.3436], ["N", 0.3333, 0.5, 0.3436], ["N", 0.5, 0.8333, 0.3436], ["N", 0.5, 0.3333, 0.3436], ["N", 0.6667, 0.6667, 0.3436], ["N", 0.8333, 1.0, 0.3436], ["N", 0.6667, 0.1667, 0.3436], ["N", 0.8333, 0.5, 0.3436], ["N", 0.0, 0.8333, 0.3436], ["N", 1.0, 0.3333, 0.3436], ["H", 0.3333, 1.0, 0.323], ["H", 0.1667, 0.1667, 0.323], ["H", 0.3333, 0.5, 0.323], ["H", 0.5, 0.8333, 0.323], ["H", 0.6667, 0.6667, 0.323], ["H", 0.6667, 0.1667, 0.323], ["H", 0.8333, 0.5, 0.323], ["H", 0.0, 0.8333, 0.323], ["H", 1.0, 0.3333, 0.323], ["Ga", 0.9976, 0.4958, 0.9951], ["Ga", 0.1621, 0.8313, 0.999], ["Ga", 0.9993, 0.0006, 0.0016], ["Ga", 0.1715, 0.3346, 0.0002], ["Ga", 0.3253, 0.6642, 0.9973], ["Ga", 0.337, 0.1708, 0.0075], ["Ga", 0.5005, 0.5058, 0.998], ["Ga", 0.6625, 0.8331, 0.9993], ["Ga", 0.5032, 0.9987, 0.0088], ["Ga", 0.6646, 0.3319, 0.994], ["Ga", 0.8309, 0.6727, 0.998], ["Ga", 0.8367, 0.1651, 0.0072], ["N", 0.1605, 0.6639, 0.0119], ["N", 0.3356, 0.0015, 0.0133], ["N", 0.168, 0.1663, 0.014], ["N", 0.3338, 0.5025, 0.0129], ["N", 0.4935, 0.8281, 0.0138], ["N", 0.504, 0.3378, 0.0124], ["N", 0.6656, 0.6689, 0.0131], ["N", 0.8305, 0.9967, 0.0146], ["N", 0.6697, 0.1698, 0.0128], ["N", 0.83, 0.4992, 0.0095], ["N", 0.9998, 0.8351, 0.0133], ["N", 0.0024, 0.3332, 0.0129], ["Ga", 0.1659, 0.6654, 0.0512], ["Ga", 0.3309, 0.998, 0.0541], ["Ga", 0.1651, 0.167, 0.0536], ["Ga", 0.3346, 0.5012, 0.0518], ["Ga", 0.4989, 0.8288, 0.0532], ["Ga", 0.5037, 0.3374, 0.0524], ["Ga", 0.6671, 0.6665, 0.0519], ["Ga", 0.8324, 0.9974, 0.0537], ["Ga", 0.6681, 0.1701, 0.0537], ["Ga", 0.8338, 0.5007, 0.0501], ["Ga", 0.9992, 0.8323, 0.0523], ["Ga", 0.0028, 0.3366, 0.0528], ["N", 0.0, 0.5, 0.0653], ["N", 0.1667, 0.8333, 0.0653], ["N", 0.0, 0.0, 0.0653], ["N", 0.1667, 0.3333, 0.0653], ["N", 0.3333, 0.6667, 0.0653], ["N", 0.3333, 0.1667, 0.0653], ["N", 0.5, 0.5, 0.0653], ["N", 0.6667, 0.8333, 0.0653], ["N", 0.5, 0.0, 0.0653], ["N", 0.6667, 0.3333, 0.0653], ["N", 0.8333, 0.6667, 0.0653], ["N", 0.8333, 0.1667, 0.0653], ["Ga", 0.0, 0.5, 0.1048], ["Ga", 0.1667, 0.8333, 0.1048], ["Ga", 0.0, 0.0, 0.1048], ["Ga", 0.1667, 0.3333, 0.1048], ["Ga", 0.3333, 0.6667, 0.1048], ["Ga", 0.3333, 0.1667, 0.1048], ["Ga", 0.5, 0.5, 0.1048], ["Ga", 0.6667, 0.8333, 0.1048], ["Ga", 0.5, 0.0, 0.1048], ["Ga", 0.6667, 0.3333, 0.1048], ["Ga", 0.8333, 0.6667, 0.1048], ["Ga", 0.8333, 0.1667, 0.1048], ["N", 0.1667, 0.6667, 0.1177], ["N", 0.3333, 1.0, 0.1177], ["N", 0.1667, 0.1667, 0.1177], ["N", 0.3333, 0.5, 0.1177], ["N", 0.5, 0.8333, 0.1177], ["N", 0.5, 0.3333, 0.1177], ["N", 0.6667, 0.6667, 0.1177], ["N", 0.8333, 1.0, 0.1177], ["N", 0.6667, 0.1667, 0.1177], ["N", 0.8333, 0.5, 0.1177], ["N", 0.0, 0.8333, 0.1177], ["N", 1.0, 0.3333, 0.1177], ["Ga", 0.1667, 0.6667, 0.1572], ["Ga", 0.3333, 1.0, 0.1572], ["Ga", 0.1667, 0.1667, 0.1572], ["Ga", 0.3333, 0.5, 0.1572], ["Ga", 0.5, 0.8333, 0.1572], ["Ga", 0.5, 0.3333, 0.1572], ["Ga", 0.6667, 0.6667, 0.1572], ["Ga", 0.8333, 1.0, 0.1572], ["Ga", 0.6667, 0.1667, 0.1572], ["Ga", 0.8333, 0.5, 0.1572], ["Ga", 0.0, 0.8333, 0.1572], ["Ga", 1.0, 0.3333, 0.1572], ["N", 0.0, 0.5, 0.1701], ["N", 0.1667, 0.8333, 0.1701], ["N", 0.0, 0.0, 0.1701], ["N", 0.1667, 0.3333, 0.1701], ["N", 0.3333, 0.6667, 0.1701], ["N", 0.3333, 0.1667, 0.1701], ["N", 0.5, 0.5, 0.1701], ["N", 0.6667, 0.8333, 0.1701], ["N", 0.5, 0.0, 0.1701], ["N", 0.6667, 0.3333, 0.1701], ["N", 0.8333, 0.6667, 0.1701], ["N", 0.8333, 0.1667, 0.1701], ["Ga", 0.0, 0.5, 0.2096], ["Ga", 0.1667, 0.8333, 0.2096], ["Ga", 0.0, 0.0, 0.2096], ["Ga", 0.1667, 0.3333, 0.2096], ["Ga", 0.3333, 0.6667, 0.2096], ["Ga", 0.3333, 0.1667, 0.2096], ["Ga", 0.5, 0.5, 0.2096], ["Ga", 0.6667, 0.8333, 0.2096], ["Ga", 0.5, 0.0, 0.2096], ["Ga", 0.6667, 0.3333, 0.2096], ["Ga", 0.8333, 0.6667, 0.2096], ["Ga", 0.8333, 0.1667, 0.2096], ["N", 0.1667, 0.6667, 0.2225], ["N", 0.3333, 1.0, 0.2225], ["N", 0.1667, 0.1667, 0.2225], ["N", 0.3333, 0.5, 0.2225], ["N", 0.5, 0.8333, 0.2225], ["N", 0.5, 0.3333, 0.2225], ["N", 0.6667, 0.6667, 0.2225], ["N", 0.8333, 1.0, 0.2225], ["N", 0.6667, 0.1667, 0.2225], ["N", 0.8333, 0.5, 0.2225], ["N", 0.0, 0.8333, 0.2225], ["N", 1.0, 0.3333, 0.2225], ["H", 0.3333, 1.0, 0.2431], ["H", 0.1667, 0.1667, 0.2431], ["H", 0.3333, 0.5, 0.2431], ["H", 0.5, 0.8333, 0.2431], ["H", 0.6667, 0.6667, 0.2431], ["H", 0.6667, 0.1667, 0.2431], ["H", 0.8333, 0.5, 0.2431], ["H", 0.0, 0.8333, 0.2431], ["H", 1.0, 0.3333, 0.2431], ["Ba", 0.5008, 0.6772, 0.7457], ["O", 0.4337, 0.3457, 0.6588], ["O", 0.6714, 0.8166, 0.603], ["O", 0.5166, 0.4752, 0.7179], ["O", 0.8148, 0.0313, 0.9153], ["Ba", 0.7029, 0.3804, 0.7048], ["Zr", 0.1734, 0.4748, 0.9392], ["N", 0.5139, 0.5164, 0.9602], ["O", 0.4749, 0.1479, 0.6961], ["O", 0.8506, 0.9474, 0.7105], ["O", 0.6595, 0.1086, 0.8788], ["O", 0.3762, 0.9875, 0.7561], ["Zr", 0.8316, 0.8843, 0.9417], ["O", 0.4949, 0.845, 0.912], ["O", 0.9545, 0.2145, 0.7081], ["Zr", 0.5037, 0.6815, 0.9406], ["Zr", 0.1646, 0.9085, 0.7622], ["O", 0.2514, 0.4381, 0.6529], ["O", 0.5938, 0.7112, 0.7989], ["O", 0.2184, 0.2951, 0.7111], ["O", 0.6169, 0.4424, 0.9007], ["O", 0.6629, 0.1609, 0.7345], ["Zr", 0.5276, 0.3735, 0.9375], ["Zr", 0.3606, 0.7229, 0.676], ["N", 0.6756, 0.8126, 0.8575], ["Ba", 0.9412, 0.2781, 0.6443], ["O", 0.8011, 0.0039, 0.6497], ["Zr", 0.2567, 0.1631, 0.8148], ["O", 0.3205, 0.3249, 0.7876], ["O", 0.9901, 0.3087, 0.761], ["O", 0.1013, 0.1015, 0.6622], ["Ba", 0.8237, 0.2646, 0.9224], ["Zr", 0.1584, 0.3866, 0.7927], ["Zr", 0.4672, 0.0005, 0.7181], ["O", 0.9876, 0.4933, 0.7241], ["Ba", 0.5969, 0.4699, 0.8001], ["O", 0.9898, 0.0454, 0.9661], ["Zr", 0.9408, 0.4791, 0.7657], ["O", 0.1905, 0.3236, 0.9637], ["O", 0.2484, 0.4979, 0.7577], ["Ba", 0.2181, 0.3705, 0.8674], ["N", 0.1593, 0.335, 0.6047], ["Ba", 0.0288, 0.7285, 0.6973], ["N", 0.6593, 0.8571, 0.9624], ["N", 0.5916, 0.9078, 0.7132], ["Ba", 0.8639, 0.9477, 0.806], ["O", 0.2808, 0.5646, 0.7043], ["O", 0.3017, 0.8415, 0.6975], ["Ba", 0.6208, 0.1437, 0.786], ["Ba", 0.0783, 0.9168, 0.8729], ["Ba", 0.1668, 0.703, 0.8188], ["N", 0.0343, 0.513, 0.6055], ["Ba", 0.3764, 0.2496, 0.7419], ["O", 0.0276, 0.4714, 0.8026], ["Zr", 0.3091, 0.7161, 0.8924], ["O", 0.0888, 0.8472, 0.646], ["N", 0.5206, 0.6635, 0.6743], ["O", 0.3659, 0.5665, 0.9083], ["O", 0.8265, 0.7902, 0.6664], ["Ba", 0.4036, 0.9884, 0.9408], ["O", 0.0873, 0.2123, 0.8172], ["Zr", 0.2228, 0.5391, 0.6193], ["Zr", 0.4987, 0.6799, 0.8336], ["Zr", 0.3897, 0.4567, 0.6859], ["O", 0.1824, 0.8656, 0.9635], ["Zr", 0.7776, 0.0655, 0.7321], ["O", 0.8615, 0.6722, 0.8681], ["Zr", 0.0575, 0.0933, 0.7024], ["N", 0.6226, 0.2834, 0.9576], ["O", 0.79, 0.14, 0.6039], ["O", 0.2015, 0.6648, 0.6497], ["Zr", 0.2997, 0.3026, 0.6251], ["O", 0.8707, 0.6763, 0.6054], ["N", 0.1227, 0.997, 0.7298], ["O", 0.0998, 0.2817, 0.9141], ["O", 0.3373, 0.1985, 0.9291], ["N", 0.1368, 0.9649, 0.8], ["Zr", 0.6803, 0.6345, 0.8787], ["O", 0.4582, 0.4527, 0.6034], ["Zr", 0.9973, 0.6377, 0.6315], ["O", 0.0607, 0.7017, 0.7668], ["Zr", 0.112, 0.4055, 0.7257], ["O", 0.375, 0.6921, 0.6002], ["Ba", 0.5051, 0.2188, 0.8676], ["O", 0.4646, 0.2099, 0.8169], ["N", 0.8714, 0.5169, 0.6595], ["Zr", 0.667, 0.9394, 0.8881], ["O", 0.5177, 0.5217, 0.8504], ["O", 0.751, 0.0027, 0.7695], ["N", 0.7414, 0.4057, 0.7699], ["O", 0.2434, 0.8522, 0.8984], ["O", 0.5261, 0.9017, 0.6565], ["Ba", 0.3618, 0.0286, 0.647], ["Zr", 0.6914, 0.8606, 0.68], ["O", 0.4966, 0.0, 0.6038], ["Zr", 0.6384, 0.9557, 0.6203], ["N", 0.3253, 0.6549, 0.9595], ["Ba", 0.0092, 0.6855, 0.9309], ["O", 0.0276, 0.9647, 0.9184], ["O", 0.3695, 0.7476, 0.854], ["O", 0.8497, 0.731, 0.9624], ["O", 0.2895, 0.5355, 0.8197], ["N", 0.0061, 0.4639, 0.9583], ["O", 0.3176, 0.1514, 0.6053], ["Ba", 0.6564, 0.5742, 0.6372], ["O", 0.2548, 0.1626, 0.856], ["Zr", 0.1378, 0.1567, 0.9361], ["Zr", 0.9658, 0.9329, 0.6395], ["O", 0.6896, 0.7417, 0.9131], ["O", 0.1205, 0.5507, 0.903], ["O", 0.9965, 0.9986, 0.6028]]}, "structure_after_r2scan": {"lattice_angstrom": [[9.567, 5.524, 0.0], [-9.567, 5.524, 0.0], [0.0, 0.0, 49.56]], "sites_fractional": [["Ga", 0.0034, 0.4955, 0.5689], ["Ga", 0.1647, 0.8297, 0.5597], ["Ga", 0.9998, 0.0016, 0.567], ["Ga", 0.1627, 0.3298, 0.5674], ["Ga", 0.3422, 0.6711, 0.564], ["Ga", 0.3278, 0.1614, 0.5684], ["Ga", 0.493, 0.4945, 0.5674], ["Ga", 0.6687, 0.8282, 0.5659], ["Ga", 0.4982, 0.9983, 0.5671], ["Ga", 0.6667, 0.332, 0.5596], ["Ga", 0.8366, 0.666, 0.569], ["Ga", 0.8313, 0.1632, 0.5677], ["N", 0.1682, 0.6646, 0.5526], ["N", 0.3324, 0.9987, 0.5535], ["N", 0.167, 0.1651, 0.5532], ["N", 0.3321, 0.4979, 0.5525], ["N", 0.507, 0.8385, 0.5521], ["N", 0.4964, 0.3279, 0.5536], ["N", 0.6666, 0.6588, 0.5544], ["N", 0.8331, 0.9984, 0.5532], ["N", 0.6646, 0.1642, 0.5529], ["N", 0.8368, 0.4998, 0.5542], ["N", 0.9981, 0.8318, 0.5533], ["N", 0.9953, 0.3286, 0.5535], ["Ga", 0.1668, 0.6646, 0.5132], ["Ga", 0.335, 0.0019, 0.5136], ["Ga", 0.1665, 0.167, 0.5144], ["Ga", 0.3326, 0.4988, 0.5139], ["Ga", 0.5016, 0.8344, 0.5136], ["Ga", 0.4975, 0.3328, 0.5137], ["Ga", 0.6663, 0.6652, 0.5147], ["Ga", 0.8334, 0.0002, 0.5143], ["Ga", 0.6671, 0.1647, 0.5135], ["Ga", 0.8362, 0.5022, 0.514], ["Ga", 0.9979, 0.8338, 0.5136], ["Ga", 0.9995, 0.3323, 0.5146], ["N", 0.0, 0.5, 0.5008], ["N", 0.1667, 0.8333, 0.5008], ["N", 0.0, 0.0, 0.5008], ["N", 0.1667, 0.3333, 0.5008], ["N", 0.3333, 0.6667, 0.5008], ["N", 0.3333, 0.1667, 0.5008], ["N", 0.5, 0.5, 0.5008], ["N", 0.6667, 0.8333, 0.5008], ["N", 0.5, 0.0, 0.5008], ["N", 0.6667, 0.3333, 0.5008], ["N", 0.8333, 0.6667, 0.5008], ["N", 0.8333, 0.1667, 0.5008], ["Ga", 0.0, 0.5, 0.4613], ["Ga", 0.1667, 0.8333, 0.4613], ["Ga", 0.0, 0.0, 0.4613], ["Ga", 0.1667, 0.3333, 0.4613], ["Ga", 0.3333, 0.6667, 0.4613], ["Ga", 0.3333, 0.1667, 0.4613], ["Ga", 0.5, 0.5, 0.4613], ["Ga", 0.6667, 0.8333, 0.4613], ["Ga", 0.5, 0.0, 0.4613], ["Ga", 0.6667, 0.3333, 0.4613], ["Ga", 0.8333, 0.6667, 0.4613], ["Ga", 0.8333, 0.1667, 0.4613], ["N", 0.1667, 0.6667, 0.4484], ["N", 0.3333, 1.0, 0.4484], ["N", 0.1667, 0.1667, 0.4484], ["N", 0.3333, 0.5, 0.4484], ["N", 0.5, 0.8333, 0.4484], ["N", 0.5, 0.3333, 0.4484], ["N", 0.6667, 0.6667, 0.4484], ["N", 0.8333, 1.0, 0.4484], ["N", 0.6667, 0.1667, 0.4484], ["N", 0.8333, 0.5, 0.4484], ["N", 0.0, 0.8333, 0.4484], ["N", 1.0, 0.3333, 0.4484], ["Ga", 0.1667, 0.6667, 0.4089], ["Ga", 0.3333, 1.0, 0.4089], ["Ga", 0.1667, 0.1667, 0.4089], ["Ga", 0.3333, 0.5, 0.4089], ["Ga", 0.5, 0.8333, 0.4089], ["Ga", 0.5, 0.3333, 0.4089], ["Ga", 0.6667, 0.6667, 0.4089], ["Ga", 0.8333, 1.0, 0.4089], ["Ga", 0.6667, 0.1667, 0.4089], ["Ga", 0.8333, 0.5, 0.4089], ["Ga", 0.0, 0.8333, 0.4089], ["Ga", 1.0, 0.3333, 0.4089], ["N", 0.0, 0.5, 0.396], ["N", 0.1667, 0.8333, 0.396], ["N", 0.0, 0.0, 0.396], ["N", 0.1667, 0.3333, 0.396], ["N", 0.3333, 0.6667, 0.396], ["N", 0.3333, 0.1667, 0.396], ["N", 0.5, 0.5, 0.396], ["N", 0.6667, 0.8333, 0.396], ["N", 0.5, 0.0, 0.396], ["N", 0.6667, 0.3333, 0.396], ["N", 0.8333, 0.6667, 0.396], ["N", 0.8333, 0.1667, 0.396], ["Ga", 0.0, 0.5, 0.3565], ["Ga", 0.1667, 0.8333, 0.3565], ["Ga", 0.0, 0.0, 0.3565], ["Ga", 0.1667, 0.3333, 0.3565], ["Ga", 0.3333, 0.6667, 0.3565], ["Ga", 0.3333, 0.1667, 0.3565], ["Ga", 0.5, 0.5, 0.3565], ["Ga", 0.6667, 0.8333, 0.3565], ["Ga", 0.5, 0.0, 0.3565], ["Ga", 0.6667, 0.3333, 0.3565], ["Ga", 0.8333, 0.6667, 0.3565], ["Ga", 0.8333, 0.1667, 0.3565], ["N", 0.1667, 0.6667, 0.3436], ["N", 0.3333, 1.0, 0.3436], ["N", 0.1667, 0.1667, 0.3436], ["N", 0.3333, 0.5, 0.3436], ["N", 0.5, 0.8333, 0.3436], ["N", 0.5, 0.3333, 0.3436], ["N", 0.6667, 0.6667, 0.3436], ["N", 0.8333, 1.0, 0.3436], ["N", 0.6667, 0.1667, 0.3436], ["N", 0.8333, 0.5, 0.3436], ["N", 0.0, 0.8333, 0.3436], ["N", 1.0, 0.3333, 0.3436], ["H", 0.3333, 1.0, 0.323], ["H", 0.1667, 0.1667, 0.323], ["H", 0.3333, 0.5, 0.323], ["H", 0.5, 0.8333, 0.323], ["H", 0.6667, 0.6667, 0.323], ["H", 0.6667, 0.1667, 0.323], ["H", 0.8333, 0.5, 0.323], ["H", 0.0, 0.8333, 0.323], ["H", 1.0, 0.3333, 0.323], ["Ga", 0.9983, 0.4981, 0.995], ["Ga", 0.1632, 0.8333, 0.9987], ["Ga", 0.9996, 0.0023, 0.0011], ["Ga", 0.1719, 0.3363, 0.0001], ["Ga", 0.3256, 0.665, 0.9973], ["Ga", 0.3379, 0.1719, 0.0067], ["Ga", 0.501, 0.5076, 0.9977], ["Ga", 0.6629, 0.8344, 0.9989], ["Ga", 0.5049, 0.0005, 0.008], ["Ga", 0.6651, 0.3346, 0.994], ["Ga", 0.8316, 0.6758, 0.9976], ["Ga", 0.8379, 0.1665, 0.006], ["N", 0.1612, 0.6661, 0.012], ["N", 0.337, 0.0029, 0.0134], ["N", 0.1689, 0.1678, 0.0138], ["N", 0.3342, 0.5037, 0.013], ["N", 0.4943, 0.8297, 0.0137], ["N", 0.5043, 0.3395, 0.0124], ["N", 0.6663, 0.6706, 0.013], ["N", 0.8312, 0.9982, 0.0144], ["N", 0.6711, 0.1717, 0.0127], ["N", 0.8309, 0.5022, 0.0096], ["N", 0.0009, 0.8375, 0.0132], ["N", 0.0032, 0.3346, 0.0129], ["Ga", 0.1658, 0.6656, 0.051], ["Ga", 0.3311, 0.9983, 0.0537], ["Ga", 0.1653, 0.1671, 0.0532], ["Ga", 0.3347, 0.5013, 0.0517], ["Ga", 0.4988, 0.8292, 0.0529], ["Ga", 0.5036, 0.3376, 0.0521], ["Ga", 0.6672, 0.6667, 0.0516], ["Ga", 0.8324, 0.9978, 0.0533], ["Ga", 0.6685, 0.1703, 0.0533], ["Ga", 0.8339, 0.5014, 0.0499], ["Ga", 0.9992, 0.8324, 0.052], ["Ga", 0.0026, 0.3365, 0.0524], ["N", 0.0, 0.5, 0.0653], ["N", 0.1667, 0.8333, 0.0653], ["N", 0.0, 0.0, 0.0653], ["N", 0.1667, 0.3333, 0.0653], ["N", 0.3333, 0.6667, 0.0653], ["N", 0.3333, 0.1667, 0.0653], ["N", 0.5, 0.5, 0.0653], ["N", 0.6667, 0.8333, 0.0653], ["N", 0.5, 0.0, 0.0653], ["N", 0.6667, 0.3333, 0.0653], ["N", 0.8333, 0.6667, 0.0653], ["N", 0.8333, 0.1667, 0.0653], ["Ga", 0.0, 0.5, 0.1048], ["Ga", 0.1667, 0.8333, 0.1048], ["Ga", 0.0, 0.0, 0.1048], ["Ga", 0.1667, 0.3333, 0.1048], ["Ga", 0.3333, 0.6667, 0.1048], ["Ga", 0.3333, 0.1667, 0.1048], ["Ga", 0.5, 0.5, 0.1048], ["Ga", 0.6667, 0.8333, 0.1048], ["Ga", 0.5, 0.0, 0.1048], ["Ga", 0.6667, 0.3333, 0.1048], ["Ga", 0.8333, 0.6667, 0.1048], ["Ga", 0.8333, 0.1667, 0.1048], ["N", 0.1667, 0.6667, 0.1177], ["N", 0.3333, 1.0, 0.1177], ["N", 0.1667, 0.1667, 0.1177], ["N", 0.3333, 0.5, 0.1177], ["N", 0.5, 0.8333, 0.1177], ["N", 0.5, 0.3333, 0.1177], ["N", 0.6667, 0.6667, 0.1177], ["N", 0.8333, 1.0, 0.1177], ["N", 0.6667, 0.1667, 0.1177], ["N", 0.8333, 0.5, 0.1177], ["N", 0.0, 0.8333, 0.1177], ["N", 1.0, 0.3333, 0.1177], ["Ga", 0.1667, 0.6667, 0.1572], ["Ga", 0.3333, 1.0, 0.1572], ["Ga", 0.1667, 0.1667, 0.1572], ["Ga", 0.3333, 0.5, 0.1572], ["Ga", 0.5, 0.8333, 0.1572], ["Ga", 0.5, 0.3333, 0.1572], ["Ga", 0.6667, 0.6667, 0.1572], ["Ga", 0.8333, 1.0, 0.1572], ["Ga", 0.6667, 0.1667, 0.1572], ["Ga", 0.8333, 0.5, 0.1572], ["Ga", 0.0, 0.8333, 0.1572], ["Ga", 1.0, 0.3333, 0.1572], ["N", 0.0, 0.5, 0.1701], ["N", 0.1667, 0.8333, 0.1701], ["N", 0.0, 0.0, 0.1701], ["N", 0.1667, 0.3333, 0.1701], ["N", 0.3333, 0.6667, 0.1701], ["N", 0.3333, 0.1667, 0.1701], ["N", 0.5, 0.5, 0.1701], ["N", 0.6667, 0.8333, 0.1701], ["N", 0.5, 0.0, 0.1701], ["N", 0.6667, 0.3333, 0.1701], ["N", 0.8333, 0.6667, 0.1701], ["N", 0.8333, 0.1667, 0.1701], ["Ga", 0.0, 0.5, 0.2096], ["Ga", 0.1667, 0.8333, 0.2096], ["Ga", 0.0, 0.0, 0.2096], ["Ga", 0.1667, 0.3333, 0.2096], ["Ga", 0.3333, 0.6667, 0.2096], ["Ga", 0.3333, 0.1667, 0.2096], ["Ga", 0.5, 0.5, 0.2096], ["Ga", 0.6667, 0.8333, 0.2096], ["Ga", 0.5, 0.0, 0.2096], ["Ga", 0.6667, 0.3333, 0.2096], ["Ga", 0.8333, 0.6667, 0.2096], ["Ga", 0.8333, 0.1667, 0.2096], ["N", 0.1667, 0.6667, 0.2225], ["N", 0.3333, 1.0, 0.2225], ["N", 0.1667, 0.1667, 0.2225], ["N", 0.3333, 0.5, 0.2225], ["N", 0.5, 0.8333, 0.2225], ["N", 0.5, 0.3333, 0.2225], ["N", 0.6667, 0.6667, 0.2225], ["N", 0.8333, 1.0, 0.2225], ["N", 0.6667, 0.1667, 0.2225], ["N", 0.8333, 0.5, 0.2225], ["N", 0.0, 0.8333, 0.2225], ["N", 1.0, 0.3333, 0.2225], ["H", 0.3333, 1.0, 0.2431], ["H", 0.1667, 0.1667, 0.2431], ["H", 0.3333, 0.5, 0.2431], ["H", 0.5, 0.8333, 0.2431], ["H", 0.6667, 0.6667, 0.2431], ["H", 0.6667, 0.1667, 0.2431], ["H", 0.8333, 0.5, 0.2431], ["H", 0.0, 0.8333, 0.2431], ["H", 1.0, 0.3333, 0.2431], ["Ba", 0.5006, 0.6754, 0.7464], ["O", 0.4331, 0.3447, 0.6594], ["O", 0.6716, 0.8199, 0.6029], ["O", 0.5139, 0.4704, 0.7182], ["O", 0.8145, 0.0391, 0.9157], ["Ba", 0.7031, 0.377, 0.7056], ["Zr", 0.1707, 0.4779, 0.9392], ["N", 0.5156, 0.522, 0.9601], ["O", 0.475, 0.1445, 0.6961], ["O", 0.846, 0.9443, 0.7111], ["O", 0.6544, 0.1128, 0.8802], ["O", 0.3718, 0.9847, 0.757], ["Zr", 0.8325, 0.8913, 0.9414], ["O", 0.4924, 0.8496, 0.9125], ["O", 0.9509, 0.2123, 0.7093], ["Zr", 0.5023, 0.6857, 0.9408], ["Zr", 0.1613, 0.9078, 0.7633], ["O", 0.2511, 0.4353, 0.653], ["O", 0.5882, 0.7137, 0.7997], ["O", 0.215, 0.2927, 0.712], ["O", 0.6244, 0.4542, 0.9013], ["O", 0.6578, 0.1561, 0.7353], ["Zr", 0.5307, 0.3799, 0.9374], ["Zr", 0.3606, 0.7225, 0.6771], ["N", 0.6725, 0.8192, 0.8576], ["Ba", 0.9446, 0.2778, 0.6454], ["O", 0.8017, 0.0043, 0.6498], ["Zr", 0.2546, 0.1668, 0.8152], ["O", 0.3157, 0.3248, 0.7875], ["O", 0.9884, 0.308, 0.762], ["O", 0.0993, 0.0996, 0.6632], ["Ba", 0.8245, 0.2755, 0.9208], ["Zr", 0.1548, 0.388, 0.7931], ["Zr", 0.4632, 0.9976, 0.7191], ["O", 0.9855, 0.4926, 0.7248], ["Ba", 0.593, 0.4727, 0.7998], ["O", 0.9893, 0.0511, 0.9661], ["Zr", 0.9376, 0.4798, 0.7663], ["O", 0.1917, 0.3284, 0.9637], ["O", 0.2463, 0.5018, 0.7585], ["Ba", 0.2134, 0.3733, 0.8669], ["N", 0.165, 0.3383, 0.6047], ["Ba", 0.0265, 0.7261, 0.6982], ["N", 0.6579, 0.863, 0.9623], ["N", 0.5856, 0.9034, 0.7133], ["Ba", 0.8609, 0.9486, 0.8071], ["O", 0.2774, 0.5606, 0.7045], ["O", 0.2991, 0.8416, 0.6975], ["Ba", 0.6197, 0.1449, 0.7867], ["Ba", 0.0823, 0.9245, 0.8728], ["Ba", 0.1558, 0.7012, 0.8204], ["N", 0.0365, 0.5134, 0.6056], ["Ba", 0.3744, 0.2451, 0.7425], ["O", 0.0229, 0.471, 0.8034], ["Zr", 0.3074, 0.7202, 0.8928], ["O", 0.0848, 0.8452, 0.6462], ["N", 0.519, 0.6609, 0.6751], ["O", 0.366, 0.5719, 0.9086], ["O", 0.8246, 0.7899, 0.6665], ["Ba", 0.4046, 0.9959, 0.9399], ["O", 0.086, 0.2146, 0.8182], ["Zr", 0.2232, 0.5396, 0.6201], ["Zr", 0.4938, 0.6823, 0.8342], ["Zr", 0.3867, 0.4533, 0.6869], ["O", 0.1835, 0.8729, 0.9635], ["Zr", 0.7733, 0.0621, 0.7327], ["O", 0.8628, 0.6822, 0.8667], ["Zr", 0.0542, 0.0915, 0.7035], ["N", 0.6205, 0.2855, 0.9577], ["O", 0.792, 0.1424, 0.6039], ["O", 0.2032, 0.6659, 0.6502], ["Zr", 0.3057, 0.3055, 0.6253], ["O", 0.8672, 0.6692, 0.6053], ["N", 0.121, 0.9959, 0.7306], ["O", 0.0989, 0.2864, 0.9141], ["O", 0.339, 0.2068, 0.9289], ["N", 0.1366, 0.9675, 0.8013], ["Zr", 0.6821, 0.6433, 0.8783], ["O", 0.4659, 0.4526, 0.6035], ["Zr", 0.9963, 0.6364, 0.632], ["O", 0.0543, 0.7012, 0.768], ["Zr", 0.1096, 0.4045, 0.7268], ["O", 0.3733, 0.6889, 0.6001], ["Ba", 0.5057, 0.2304, 0.8676], ["O", 0.4635, 0.2156, 0.8174], ["N", 0.8712, 0.5132, 0.6597], ["Zr", 0.6648, 0.9445, 0.8887], ["O", 0.5182, 0.527, 0.8511], ["O", 0.7465, 0.9992, 0.77], ["N", 0.7378, 0.4069, 0.7698], ["O", 0.24, 0.8546, 0.8991], ["O", 0.526, 0.8985, 0.6565], ["Ba", 0.3578, 0.0251, 0.6482], ["Zr", 0.6881, 0.859, 0.6803], ["O", 0.4972, 0.0002, 0.6038], ["Zr", 0.6399, 0.958, 0.6208], ["N", 0.3239, 0.6568, 0.9597], ["Ba", 0.0092, 0.691, 0.9306], ["O", 0.0275, 0.9705, 0.9186], ["O", 0.3652, 0.7515, 0.8546], ["O", 0.8497, 0.7372, 0.9624], ["O", 0.2852, 0.5361, 0.8207], ["N", 0.0033, 0.4668, 0.9583], ["O", 0.3177, 0.1516, 0.6053], ["Ba", 0.659, 0.5696, 0.6392], ["O", 0.2551, 0.1689, 0.8566], ["Zr", 0.1386, 0.1623, 0.9359], ["Zr", 0.9644, 0.9339, 0.6402], ["O", 0.6904, 0.7508, 0.9128], ["O", 0.1184, 0.5531, 0.9033], ["O", 0.9966, 0.996, 0.6031]]}, "definitions": "The barrier for holes is the channel's valence edge less the insulator's, and that for electrons is the insulator's conduction edge less the channel's. By our own rule, the glass's valence edge passes over one filled level for every 20 anions, which in oxides usually puts it 0.2 to 0.7 eV under the highest, and with nitrogen can put it further. Its conduction edge passes over up to as many empty levels that are spread over fewer than ten atoms.", "run_times": ["r²SCAN and HSE06 on the channel's crystal (4 atoms): 11 s on 16 vCPUs (Intel Xeon).", "melt, quench and vibrations of the glass with PET-MAD, 6 runs (98 atoms): 1,295 to 1,901 s each on 4 vCPUs (AMD EPYC).", "r²SCAN relaxation of the glass in the DFT code, 6 runs (98 atoms): 271 to 665 s each on 16 vCPUs (Intel Xeon).", "levels of the glass in the DFT code, once with HSE06 and twice with dielectric-dependent PBE0, 6 runs (98 atoms): 406 to 745 s each on 16 vCPUs (Intel Xeon).", "melt and quench of the insulator on the channel with PET-MAD, 10 runs (279 atoms): 541 to 3,741 s each on 16 vCPUs (AMD EPYC, Intel Xeon).", "r²SCAN relaxation of the stack in the DFT code, 10 runs (369 atoms): 505 to 1,598 s each on 16 vCPUs (Intel Xeon)."]}